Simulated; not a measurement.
{"material": "amorphous SiO₂/largely crystalline HfO₂ with an oxide layer of 75% Ga and 25% Sm", "family": "dipole layers between amorphous silica and largely crystalline hafnia", "design": {"dopant": "Ga", "codopant": "Sm", "share": 25}, "added_cations_1e14_per_cm2": {"Ga": 5.44, "Sm": 1.81}, "method": "Learned potentials made this structure. NEP89 quenched the two films, and PET-MAD relaxed them, and then, with every mass set to 25 u, melted the middle of the stack at 5000 K, held it at 3200 K for 4.5 ps, cooled it to 1400 K in 9 ps and then to 100 K, and relaxed it. r²SCAN in our DFT code at 500 eV (PAW, Γ point, dipole correction) then relaxed it for up to 12 steps, towards 0.12 eV/Å. Atoms tagged 0 stayed where the potentials put them, and those tagged 2 moved as one body. The undoped stacks' and crystalline oxides' values were calculated beforehand in our DFT code, with the same PAW files. A threshold shift is the vacuum step of a blank, which is the same stack with a layer of HfO₂, less this stack's. The learned potential is poor for open 4f shells, so it melted Y in place of Sm, and only the DFT relaxation tells the two apart. There Sm is trivalent, with its 4f electrons held in the core, so their levels are left out of the gap.", "check_against_measurements": "This method missed its check: for six elements, differences between mean shifts were 0.32 V off, where 0.25 was allowed and predicting no change gives 0.44. That supports a large change's direction, and not its size. The other quantities are unchecked. No measured shift was compared for Ga. No measured shift was compared for Sm.", "limits": "There is no silicon channel, gate metal or fixed charge, and the layer was put at the interface by hand. The potentials have no explicit long-range electrostatics. PET-MAD's energies favour large dipoles more than r²SCAN's do, so it probably exaggerates differences between layers. The slab's free faces can set its gap. The melt's height is fixed by an assumed volume for each oxide, which the added thickness mostly repeats.", "note": "This is one small glass. Its step scatters from glass to glass by 0.6 to 1.2 V, depending on the layer, so only the mean of many is a prediction. A state's shares are as our DFT code divides it among the atoms, and another division would give other shares.", "caution": "Some of these results are doubtful; see the notes after them.", "zero_of_the_shifts": "The blank only adds HfO₂ to HfO₂, which should shift nothing, yet its vacuum step lies 0.26 ± 0.05 V from that of the stack with no layer, for an unknown cause. So the zero of these shifts is unsure by about that much, and those from the blank were mostly more negative than the measured ones. This layer's mean shift is negative from the blank and positive from the stack with no layer, so the calculation doesn't show which way it moves a threshold.", "threshold_shift_of_all_cells_V": {"mean": -0.118, "standard_error": 0.086, "cells": 127, "mean_from_the_stack_with_no_layer": 0.145}, "r2SCAN": {"vacuum_step_hafnia_less_silica_eV": -1.632, "slab_gap_eV": 3.896, "highest_filled_state_shares": {"O": 0.94, "Si": 0.01, "Hf": 0.02, "Ga": 0.02, "Sm": 0.0}, "lowest_empty_state_shares": {"O": 0.5, "Si": 0.01, "Hf": 0.33, "Ga": 0.11, "Sm": 0.05}, "threshold_shift_V": -0.223, "largest_force_left_eV_per_angstrom": 0.533, "dopants": {"Ga": {"effective_coordination_number": 3.78, "oxygen_bond_angstrom": 1.847, "share_of_its_oxygens_on_Si": 0.29, "share_of_its_oxygens_on_Hf": 0.71}, "Sm": {"effective_coordination_number": 4.95, "oxygen_bond_angstrom": 2.355, "share_of_its_oxygens_on_Si": 0.3, "share_of_its_oxygens_on_Hf": 0.8}}, "Si_O_Si_bridges": 43, "oxygens_on_one_Si": 10, "O_O_bonds": 0}, "structure_from_the_learned_potentials": {"cell_angstrom": [10.5, 10.5, 29.0], "elements": "O O O O O O O O O O Si O O Si O Si O Si Si Si O O Si O Si Si O O O O O O O O O Si Si Si Si O O O O Si Si Si Si O O O O O O Si O Si Si Si O Si Si O O O Si O O O O O O O Hf O O Hf O O O Hf Hf O Hf O Hf Hf Hf Hf O Hf O O Hf O O O Hf Hf Hf O O O O O O O O O O O O Hf Hf O Hf Hf O O O Hf O O Hf O O O O O Hf O O O O O O Hf O O Hf O O O O Hf Ga Ga O Ga Ga Ga O Sm O O Sm O O O O O Ga O O O", "tags": "00000010100110011001011100111000000101111111001101010010101110101011111111121122221111221121212211222221111222121122121111112121212212212211222211111111111111111111", "positions_angstrom": [[5.554, 1.892, 6.308], [6.562, 4.452, 5.8], [10.26, 9.547, 7.746], [0.335, 1.472, 8.864], [4.855, 10.169, 7.673], [3.696, 0.195, 5.332], [0.344, 4.293, 14.068], [0.95, 10.071, 5.419], [2.945, 9.234, 17.537], [6.982, 8.707, 7.774], [5.445, 3.518, 6.602], [0.823, 1.536, 11.795], [4.624, 9.996, 12.554], [2.313, 3.588, 6.236], [0.058, 5.784, 8.011], [3.648, 6.572, 9.503], [3.167, 1.386, 13.856], [0.138, 5.9, 6.397], [1.889, 1.726, 8.468], [3.83, 9.584, 16.165], [4.656, 7.613, 8.578], [2.002, 6.852, 9.396], [3.837, 5.284, 12.233], [8.018, 3.995, 9.894], [2.177, 0.62, 5.792], [10.296, 10.442, 9.074], [4.323, 0.613, 16.349], [2.002, 9.804, 12.521], [9.274, 3.512, 12.035], [8.821, 9.131, 5.715], [3.919, 3.954, 6.144], [5.776, 3.847, 8.192], [0.394, 7.495, 6.047], [2.238, 0.575, 7.4], [6.264, 9.827, 5.532], [5.811, 9.362, 11.684], [7.304, 8.705, 6.16], [3.252, 10.341, 13.378], [0.776, 5.722, 9.474], [10.008, 5.746, 10.495], [8.85, 10.41, 9.808], [6.37, 5.968, 10.001], [3.91, 6.512, 11.138], [2.984, 3.781, 9.931], [7.601, 5.665, 6.242], [6.919, 4.729, 8.996], [8.543, 9.563, 11.178], [3.194, 9.382, 14.71], [7.612, 5.646, 7.865], [3.728, 4.991, 9.044], [9.173, 5.46, 5.796], [9.83, 9.742, 12.159], [2.057, 3.175, 7.784], [10.387, 9.056, 6.203], [0.902, 9.9, 10.147], [5.102, 0.3, 6.188], [7.116, 6.871, 11.171], [5.566, 8.991, 8.538], [3.679, 3.9, 11.396], [0.766, 10.438, 11.7], [8.888, 4.715, 11.121], [7.103, 7.134, 5.705], [6.065, 7.77, 12.066], [1.957, 2.213, 5.37], [1.139, 5.735, 13.891], [1.336, 4.87, 5.886], [5.602, 9.486, 10.074], [8.179, 8.034, 10.695], [8.142, 10.326, 15.809], [1.454, 4.335, 10.007], [2.952, 2.139, 9.662], [7.227, 10.115, 11.973], [4.943, 2.762, 18.183], [8.552, 2.586, 16.294], [8.308, 9.646, 20.157], [1.321, 7.137, 22.136], [10.048, 3.936, 17.886], [1.451, 2.036, 16.302], [8.321, 5.771, 23.611], [10.071, 4.472, 23.24], [4.823, 1.888, 22.139], [4.823, 5.768, 23.608], [10.158, 5.404, 19.496], [9.927, 8.998, 18.282], [1.162, 2.658, 18.228], [10.096, 0.058, 19.643], [6.569, 9.72, 23.238], [6.574, 4.475, 23.238], [8.278, 1.587, 19.951], [6.599, 0.144, 19.541], [6.57, 8.248, 21.846], [4.266, 3.385, 16.235], [1.32, 1.886, 22.14], [1.461, 9.564, 19.602], [1.32, 8.577, 23.661], [8.319, 0.519, 23.615], [4.788, 7.926, 18.364], [8.305, 2.815, 18.312], [10.069, 9.722, 23.239], [3.072, 2.998, 21.854], [10.071, 2.998, 21.852], [8.318, 8.578, 23.658], [4.824, 3.328, 23.665], [3.055, 6.769, 18.365], [1.091, 6.937, 20.03], [6.288, 6.578, 17.826], [8.356, 4.352, 19.716], [4.818, 0.519, 23.61], [10.071, 8.248, 21.848], [3.071, 8.249, 21.848], [1.207, 1.57, 20.0], [8.32, 7.136, 22.133], [1.249, 7.919, 18.268], [6.596, 1.406, 17.844], [4.82, 7.136, 22.134], [3.072, 4.472, 23.241], [9.012, 7.24, 15.517], [1.322, 5.767, 23.609], [10.028, 1.467, 14.207], [6.536, 5.423, 19.471], [8.31, 6.797, 19.905], [4.59, 4.371, 19.385], [10.039, 0.64, 15.877], [6.302, 2.328, 14.616], [8.322, 3.329, 23.665], [10.061, 1.286, 18.017], [10.068, 5.719, 21.653], [6.615, 3.925, 17.989], [8.321, 1.885, 22.14], [4.97, 1.594, 19.962], [1.32, 3.326, 23.668], [3.064, 0.47, 21.654], [1.552, 4.369, 19.372], [3.071, 5.721, 21.654], [10.067, 0.47, 21.655], [3.075, 0.292, 19.566], [4.821, 8.576, 23.662], [6.568, 0.47, 21.654], [5.72, 4.131, 14.895], [6.8, 9.008, 18.183], [1.318, 0.518, 23.613], [6.573, 5.72, 21.651], [6.574, 2.999, 21.851], [3.07, 9.723, 23.239], [7.193, 1.354, 15.817], [3.173, 1.916, 15.594], [4.982, 8.437, 16.294], [0.014, 2.671, 12.977], [0.092, 7.895, 14.826], [8.344, 8.289, 18.885], [7.916, 5.731, 11.988], [9.552, 5.088, 15.895], [5.04, 5.058, 13.298], [0.338, 6.996, 13.238], [7.0, 7.549, 15.914], [10.322, 6.482, 17.846], [3.067, 1.905, 18.326], [5.04, 6.87, 20.072], [0.5, 9.412, 15.685], [7.154, 5.338, 15.458], [3.067, 5.432, 19.704], [1.088, 6.244, 15.476], [2.547, 5.492, 13.184], [4.721, 9.607, 19.547]]}, "structure_after_r2SCAN": {"cell_angstrom": [10.5, 10.5, 29.0], "elements": "O O O O O O O O O O Si O O Si O Si O Si Si Si O O Si O Si Si O O O O O O O O O Si Si Si Si O O O O Si Si Si Si O O O O O O Si O Si Si Si O Si Si O O O Si O O O O O O O Hf O O Hf O O O Hf Hf O Hf O Hf Hf Hf Hf O Hf O O Hf O O O Hf Hf Hf O O O O O O O O O O O O Hf Hf O Hf Hf O O O Hf O O Hf O O O O O Hf O O O O O O Hf O O Hf O O O O Hf Ga Ga O Ga Ga Ga O Sm O O Sm O O O O O Ga O O O", "tags": "00000010100110011001011100111000000101111111001101010010101110101011111111121122221111221121212211222221111222121122121111112121212212212211222211111111111111111111", "positions_angstrom": [[5.554, 1.892, 6.308], [6.562, 4.452, 5.8], [10.26, 9.547, 7.746], [0.335, 1.472, 8.864], [4.855, 10.169, 7.673], [3.696, 0.195, 5.332], [0.854, 4.078, 14.065], [0.95, 10.071, 5.419], [2.92, 8.648, 17.228], [6.982, 8.707, 7.774], [5.445, 3.518, 6.602], [0.948, 1.352, 11.699], [4.743, 9.841, 12.557], [2.313, 3.588, 6.236], [0.058, 5.784, 8.011], [3.687, 6.555, 9.539], [3.115, 1.071, 13.667], [0.138, 5.9, 6.397], [1.889, 1.726, 8.468], [3.82, 9.081, 15.916], [4.656, 7.613, 8.578], [2.049, 6.836, 9.418], [4.004, 5.222, 12.268], [8.054, 4.014, 9.907], [2.177, 0.62, 5.792], [10.296, 10.442, 9.074], [4.345, 0.122, 16.119], [2.126, 9.527, 12.242], [9.557, 3.62, 12.039], [8.821, 9.131, 5.715], [3.919, 3.954, 6.144], [5.776, 3.847, 8.192], [0.394, 7.495, 6.047], [2.238, 0.575, 7.4], [6.264, 9.827, 5.532], [5.93, 9.267, 11.681], [7.304, 8.705, 6.16], [3.283, 10.037, 13.217], [0.799, 5.743, 9.457], [10.033, 5.818, 10.461], [8.876, 10.41, 9.844], [6.389, 5.947, 10.019], [3.991, 6.466, 11.179], [2.95, 3.778, 9.956], [7.601, 5.665, 6.242], [6.919, 4.729, 8.996], [8.618, 9.49, 11.165], [3.145, 9.005, 14.475], [7.612, 5.646, 7.865], [3.75, 4.963, 9.105], [9.173, 5.46, 5.796], [9.938, 9.577, 12.114], [2.057, 3.175, 7.784], [10.387, 9.056, 6.203], [0.926, 9.797, 10.032], [5.102, 0.3, 6.188], [7.195, 6.813, 11.159], [5.566, 8.991, 8.538], [3.527, 3.899, 11.466], [0.862, 10.261, 11.594], [8.994, 4.728, 11.092], [7.103, 7.134, 5.705], [6.189, 7.685, 12.124], [1.957, 2.213, 5.37], [1.498, 5.594, 14.015], [1.336, 4.87, 5.886], [5.682, 9.423, 10.087], [8.222, 7.985, 10.646], [8.11, 9.771, 15.267], [1.423, 4.326, 9.971], [2.944, 2.143, 9.669], [7.327, 10.034, 11.989], [4.936, 1.935, 17.862], [8.435, 1.92, 16.025], [8.352, 8.802, 19.75], [1.318, 6.287, 21.772], [10.013, 3.16, 17.635], [1.414, 1.539, 16.041], [8.318, 4.922, 23.248], [10.068, 3.622, 22.877], [4.821, 1.038, 21.775], [4.821, 4.919, 23.244], [10.108, 4.613, 19.175], [9.969, 8.218, 17.822], [1.144, 1.908, 17.981], [10.13, -0.778, 19.246], [6.566, 8.871, 22.874], [6.571, 3.626, 22.875], [8.259, 0.758, 19.624], [6.631, -0.698, 19.178], [6.567, 7.398, 21.482], [4.26, 2.872, 16.028], [1.318, 1.036, 21.776], [1.457, 8.715, 19.226], [1.317, 7.727, 23.297], [8.316, -0.331, 23.252], [4.792, 7.148, 17.967], [8.286, 2.047, 18.05], [10.066, 8.873, 22.875], [3.069, 2.148, 21.491], [10.069, 2.148, 21.489], [8.315, 7.728, 23.294], [4.822, 2.478, 23.301], [3.08, 5.995, 17.984], [1.075, 6.116, 19.621], [6.207, 5.801, 17.417], [8.301, 3.558, 19.436], [4.815, -0.331, 23.247], [10.068, 7.398, 21.485], [3.068, 7.4, 21.485], [1.193, 0.716, 19.67], [8.318, 6.286, 21.77], [1.232, 7.049, 17.795], [6.611, 0.604, 17.505], [4.817, 6.287, 21.77], [3.07, 3.622, 22.877], [9.091, 6.71, 15.171], [1.319, 4.918, 23.245], [10.02, 1.523, 14.004], [6.495, 4.65, 19.092], [8.28, 6.005, 19.542], [4.584, 3.573, 19.067], [9.947, 0.346, 15.465], [6.218, 1.798, 14.351], [8.319, 2.479, 23.302], [10.034, 0.544, 17.672], [10.066, 4.87, 21.289], [6.59, 3.135, 17.67], [8.318, 1.036, 21.777], [4.992, 0.765, 19.606], [1.318, 2.476, 23.304], [3.061, -0.38, 21.29], [1.554, 3.609, 19.053], [3.068, 4.871, 21.291], [10.064, -0.38, 21.292], [3.055, -0.551, 19.182], [4.818, 7.727, 23.298], [6.566, -0.379, 21.291], [5.748, 3.606, 14.699], [6.878, 8.203, 17.75], [1.315, -0.332, 23.249], [6.57, 4.871, 21.287], [6.571, 2.149, 21.488], [3.067, 8.874, 22.875], [7.07, 0.715, 15.5], [3.135, 1.486, 15.4], [4.954, 7.924, 15.971], [0.288, 2.602, 12.831], [0.069, 7.61, 14.596], [8.415, 7.452, 18.452], [8.01, 5.703, 11.995], [9.559, 4.45, 15.564], [5.316, 4.768, 13.128], [0.628, 6.64, 13.166], [7.007, 7.034, 15.414], [10.154, 5.701, 17.523], [3.035, 1.158, 18.059], [5.013, 6.074, 19.7], [0.47, 9.212, 15.174], [7.29, 4.686, 15.194], [3.085, 4.659, 19.341], [1.304, 6.237, 15.561], [3.014, 5.557, 13.509], [4.759, 8.795, 19.172]]}, "notes_on_the_results": {"known_limit": "Where our DFT code holds a lanthanide's 4f shell in the core, it uses pslibrary's PAW files with an added f projector. That projector was set by agreement with VASP, so a repeat in VASP isn't wholly independent. "}, "run_times": ["melt and quench of 2 cells with the learned potential PET-MAD, 64 runs (164 atoms): 2,119 to 5,181 s each on 4 vCPUs (AMD EPYC, Intel Xeon).", "r²SCAN relaxation in our DFT code, 128 runs (164 atoms): 123 to 855 s each on 16 vCPUs (AMD EPYC, Intel Xeon).", "HSE06 single point in our DFT code, 4 runs (164 atoms): 440 to 937 s each on 16 vCPUs (AMD EPYC, Intel Xeon)."]}